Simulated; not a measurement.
{"formula": "Na3AmBr6", "space_group": "R3", "property": "magnetic ordering temperature, exchange couplings and magnons", "method": {"name": "r²SCAN+rVV10 fit to collinear orders' energies, with a classical Monte Carlo", "program": "The DFT code and UppASD 6.0.2", "known_error": "Our tests had too few crystals with such spins to give its error."}, "notes": ["These values belong to the calculated collinear order, which may well not be the real one, and another order would have others.", "The couplings are from the energies of collinear orders, with the relaxed crystal held. 10 runs were made, in cells of up to 40 atoms. The k-meshes have 16 to 36 points. The order's distortion, which is averaged out of the structure, is left out of these runs too. It lowers the calculated order, so the model can understate that order's stability and its ordering temperature.", "The Curie–Weiss temperature is much rougher than an ordering temperature, and can have the wrong sign where couplings compete.", "With the same couplings, quantum spins S would have mean-field and Curie–Weiss temperatures (S + 1)/S times as large as these classical ones.", "The remaining notes are on the crystal's structure and ground state.", "Nearly all the compounds of Am from which the hull is built are copies of like elements' compounds, so a missing competing phase is likelier than usual.", "A partly filled 5f shell has several states in r²SCAN, and a calculation can end in one that is up to 0.1 eV per atom above the lowest, with another gap and another ranking of the magnetic orders. In our tests against measurement, r²SCAN bound trivalent americium too weakly, by about 0.8 eV for each Am atom, and tetravalent by 0.4. So it can make americium divalent where it really isn't.", "The ground state's moments on americium are the spins alone, without the orbital moments that spin–orbit coupling brings. In trivalent americium, the usual kind, the orbital moment cancels the spin, so americium may really have no moment.", "r²SCAN puts the filled 5f levels of americium too high and the empty ones too low, so the real gap may be much wider than r²SCAN's, as it was by 1.5 to 2 eV in our tests of three dioxides.", "The ground state's two gaps alone don't show whether spin–orbit coupling has inverted the bands.", "With spin–orbit coupling a gap in r²SCAN+rVV10 is usually too narrow, unless the bands are inverted, so it needn't be nearer the real one than the gap without.", "r²SCAN+rVV10 can choose the wrong magnetic order, or give one to a crystal that really has none."], "caution": "Some of these results are doubtful; see the notes after them.", "structure": {"cell": {"a": 7.292, "c": 19.988}, "sites": [["Na", "3a", 0, 0, 0], ["Na", "3a", 0, 0, 0.1936], ["Na", "3a", 0, 0, 0.494], ["Am", "3a", 0, 0, 0.6869], ["Br", "9b", 0.0274, 0.3451, 0.7628], ["Br", "9b", 0.0256, 0.6641, 0.2625]], "relaxed_in": "r²SCAN+rVV10", "starting_structure": "a guess, made by putting other elements into another crystal's structure, with its cell estimated from like compounds, by learned potentials and a fit to DFT's volumes"}, "values": {"curie_temperature_K": null}, "ground_state": {"method": "r²SCAN+rVV10", "program": "dft", "energy_above_hull_meV_per_atom": 26, "magnetic_order": "ferromagnetic", "kind_of_order_is_decided_in_this_method": false}, "notes_on_the_results": {"notes": ["The fit is too poor for any of the figures below to be given as a value. Such a misfit comes from couplings of more than two spins, from orbitals that are filled differently in different orders, or from longer couplings than could be fitted.", "They are fitted to E = −Σ J e·e over pairs of unit vectors, so a positive J favours parallel spins. There are 2 couplings, out to 7.9 Å, which take in those of longer bonds. Of the couplings, 1 is too small to tell from none, and taken as none. The fit misses the energies by 0.19 meV per spin, where those energies span 1.4 meV per spin. The spins are Am 6.0 μB, by the orders' net moments. Spin–orbit coupling is left out, and the functional describes the f moments of Am badly, so what follows may be far from the truth.", "The chief couplings in meV, each with the first atom's number of such neighbours: Am–Am +0.16 (6 at 7.88 Å).", "All of one atom's couplings add up to: Am +0.97 meV.", "In the model this order is stable against every small turn, so no spiral, canting or other order lies lower.", "In a classical Monte Carlo (UppASD) it orders at 2.7 K, against 3.8 K in mean field. The Curie–Weiss temperature is +3.8 K for these classical spins.", "Magnons, by UppASD's linear spin-wave theory without anisotropy: their band is 0.65 meV wide, and the stiffness D of ħω = Dq² is 2.4 meV Å², the geometric mean of three principal values that run from 1.4 to 7.2. That is an exchange stiffness A of 0.02 pJ/m.", "The remaining notes are on the crystal's structure and ground state.", "The magnetic order is undecided, since the lowest states are too close to rank with confidence. The spins lie 7.2 Å or more apart and hardly couple, so they would be paramagnetic at all but the lowest temperatures.", "A distortion to a lower symmetry strains the crystal by up to 1.4% and shifts atoms by up to 0.05 Å, which is averaged out in the structure that is given."]}, "run_times": {"this_property": ["r²SCAN+rVV10 single point, 10 runs (spin-polarised): from 74 s (20 atoms, 32 k-points) to 25 min (40 atoms, 16 k-points) on 16 vCPUs (Intel Xeon), summing to 86 min.", "UppASD, classical Heisenberg Monte Carlo temperature scan with the model's ground state and spin waves (1 spin and 3 couplings per cell, supercells of some thousands of spins): 21 s on 16 vCPUs (AMD EPYC).", "Together these used 23 vCPU-hours."]}}